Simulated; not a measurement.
{"formula": "ScCo2Ge", "space_group": "Fm-3m", "property": "orbital make-up of the electronic states", "method": {"name": "r²SCAN, with Löwdin's projections of the states", "program": "our DFT code", "known_error": "In our tests on 61 crystals, our DFT code and VASP agreed within 0.05 eV on a centre and 1 point on a share nine times in ten, but another choice of orbitals often changes a share by 10 to 60% of itself, and typically moves a centre by 0.1 eV, or by 0.3 for an early metal's d and 0.7 for a metal's p."}, "notes": ["Our DFT code projects the states on free atoms' orbitals, made orthogonal by Löwdin's method, and our own script averages over energy, so counts and shares are approximate.", "A shell's centre is the mean energy of the middle 80% of its filled states, over all its element's atoms, and its marks are the means around their 10% and 90% points. Its count includes its share of the bonds, so a formally empty shell has one too.", "Energies are from the Fermi level, and states are counted down to −12 eV, or −17 for Sc 3d, Ge 4s and Ge 4p. A shell may have gaps between its marks, so its centre is a mean and needn't be a level. Weight in a distant band can pull a mark far out, and the centre too.", "Densities of states are of both spins, and are converged to about 5%, except beside narrow peaks and in dips. Those at the Fermi level are averaged over about 0.1 eV, so beside a steep edge they take in its tail.", "The rest of the states lies in shells that aren't named, such as most elements' outer s, or in no orbital, as between the atoms. Most metals' empty p shells aren't projected on, so their neighbours' counts and shares take in part of that weight.", "The d shell of Sc is wide enough to take in part of the neighbours' states, so its weight in the filled states and at the Fermi level can be too high.", "The remaining notes are on the crystal's structure and ground state.", "r²SCAN puts the magnetic metals Cr, Fe and Co too low in energy beside many of their compounds, so one that has been made can seem unstable, most of all where that element is among its competing phases.", "r²SCAN can give a metal moments that are too large, or that the real one lacks, and can choose the wrong order."], "caution": "The crystal's structure or ground state is in some doubt; see the notes after the results.", "values": {"filled_shells": {"Sc 3d": {"electrons_per_atom": 2.2, "centre_eV": -2.56, "lower_mark_eV": -6.3, "upper_mark_eV": -0.9}, "Co 3d": {"electrons_per_atom": 7.9, "centre_eV": -2.08, "lower_mark_eV": -3.8, "upper_mark_eV": -1.1}, "Ge 4s": {"electrons_per_atom": 1.4, "centre_eV": -9.87, "lower_mark_eV": -10.8, "upper_mark_eV": -6.3}, "Ge 4p": {"electrons_per_atom": 3.3, "centre_eV": -4.12, "lower_mark_eV": -5.9, "upper_mark_eV": -1.5}}, "states_at_the_fermi_level_per_eV_per_atom": 0.23, "mean_states_per_eV_per_atom_in_ranges_from_the_fermi_level": {"−1.5 to 0 eV": 1.0, "−0.3 to 0 eV": 0.24, "0 to 0.3 eV": 0.26, "0 to 1.5 eV": 0.52}, "shares_at_the_fermi_level_percent": {"Co 3d": 55, "Sc 3d": 17, "Ge 4p": 16, "Ge 4s": 1, "the rest": 11}, "states_at_the_fermi_level_per_eV_per_atom_of_its_element": {"Sc 3d": 0.16, "Co 3d": 0.25, "Ge 4s": 0.01, "Ge 4p": 0.15}}, "structure": {"cell": {"a": 5.949}, "sites": [["Sc", "4a", 0, 0, 0], ["Co", "8c", 0.25, 0.25, 0.25], ["Ge", "4b", 0.5, 0.5, 0.5]], "relaxed_in": "r²SCAN", "starting_structure": "a calculated one from the Materials Project"}, "ground_state": {"method": "r²SCAN", "program": "our DFT code", "energy_above_hull_meV_per_atom": 108, "magnetic_order": "antiferromagnetic"}, "notes_on_the_results": {"notes": ["Within 1.5 eV of the Fermi level the density of states, per eV and atom and averaged over about 0.1 eV, is highest (2.51) at the lower end of that range. Within 1.5 eV of the Fermi level it is lowest (0.23) at the Fermi level.", "The remaining notes are on the crystal's structure and ground state.", "In its magnetic order, a distortion strains the crystal by up to 2.5%, which is averaged out in the structure that is given."]}, "run_times": {"this_property": ["Our DFT code, r²SCAN single point with density of states (8 atoms, 384 k-points, 3,072-point k-mesh for the density of states, spin-polarised): 52 s on 16 vCPUs (Intel Xeon)."]}}